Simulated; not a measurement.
{"formula": "CsKGeF6", "space_group": "P312", "property": "orbital make-up of the electronic states", "method": {"name": "r²SCAN, with Löwdin's projections of the states", "program": "our DFT code", "known_error": "In our tests on 61 crystals, our DFT code and VASP agreed within 0.05 eV on a centre and 1 point on a share nine times in ten, but another choice of orbitals often changes a share by 10 to 60% of itself, and typically moves a centre by 0.1 eV, or by 0.3 for an early metal's d and 0.7 for a metal's p."}, "notes": ["Our DFT code projects the states on free atoms' orbitals, made orthogonal by Löwdin's method, and our own script averages over energy, so counts and shares are approximate.", "A shell's centre is the mean energy of the middle 80% of its filled states, over all its element's atoms, and its marks are the means around their 10% and 90% points. Its count includes its share of the bonds, so a formally empty shell has one too.", "What a shell has below the lowest energy that is counted, as in the 2s bands of N, O and F, is left out, so its count can be short.", "Energies are from the valence-band top, and states are counted down to −12 eV, or −17 for Cs 5p, K 3p and Ge 4s. A shell may have gaps between its marks, so its centre is a mean and needn't be a level. Weight in a distant band can pull a mark far out, and the centre too.", "The shares of the highest filled and the lowest empty state are means over any states that are degenerate with them. Those within 0.3 eV can differ, since a flatter band nearby can outweigh that state.", "The empty d shell of Cs isn't projected on, so the other atoms' shares take in part of that weight.", "These states are calculated without spin–orbit coupling, which would split Cs 5p.", "The remaining notes are on the crystal's structure and ground state.", "The gap of a halide in r²SCAN is typically 25 to 35% too narrow, by our tests."], "caution": "Some of these results are doubtful; see the notes after them.", "structure": {"cell": {"a": 6.188, "c": 5.733}, "sites": [["Cs", "1a", 0, 0, 0], ["K", "1d", "1/3", "2/3", 0.5], ["Ge", "1f", "2/3", "1/3", 0.5], ["F", "6l", 0.4284, 0.0928, 0.6808]], "relaxed_in": "r²SCAN", "starting_structure": "a calculated one from the Alexandria database"}, "values": {"filled_shells": {"Cs 5p": {"electrons_per_atom": 6.0, "centre_eV": -4.08, "lower_mark_eV": -4.3, "upper_mark_eV": -2.9}, "K 3p": {"electrons_per_atom": 6.0, "centre_eV": -9.18, "lower_mark_eV": -9.3, "upper_mark_eV": -9.1}, "Ge 4s": {"electrons_per_atom": 0.5, "centre_eV": -6.09, "lower_mark_eV": -6.1, "upper_mark_eV": -5.8}, "Ge 4p": {"electrons_per_atom": 0.7, "centre_eV": -3.17, "lower_mark_eV": -3.6, "upper_mark_eV": -2.7}, "F 2p": {"electrons_per_atom": 5.7, "centre_eV": -1.21, "lower_mark_eV": -3.7, "upper_mark_eV": -0.1}}, "shares_within_0.3_eV_of_the_valence_band_top_percent": {"F 2p": 99, "the rest": 1}, "shares_within_0.3_eV_of_the_conduction_band_bottom_percent": {"Ge 4s": 11, "F 2p": 8, "the rest": 81}, "shares_of_the_highest_filled_state_percent": {"F 2p": 97, "the rest": 3}, "shares_of_the_lowest_empty_state_percent": {"Ge 4s": 9, "F 2p": 7, "the rest": 84}}, "ground_state": {"method": "r²SCAN", "program": "our DFT code", "energy_above_hull_meV_per_atom": 52, "magnetic_order": "none"}, "notes_on_the_results": {"notes": ["The highest energy at which Cs 5p holds most of the states is −3.88 eV, and the next band begins 0.50 eV above that. The highest energy at which K 3p holds most of the states is −9.13 eV, and the next band begins 2.95 eV above that.", "The rest of the states lies in shells that aren't named, such as most elements' outer s, or in no orbital, as between the atoms. At the conduction-band bottom it is so large that the named shells are a poor description. Most metals' empty p shells aren't projected on, so their neighbours' counts and shares take in part of that weight."]}, "run_times": {"this_property": ["Our DFT code, r²SCAN single point with density of states (9 atoms, 5×5×5 k-mesh, 1,210-point k-mesh for the density of states): 14 s on 16 vCPUs (Intel Xeon)."]}}